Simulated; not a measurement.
{"property": "hyperfine couplings of a paramagnetic defect, as ESR and ENDOR would see them", "host": "Hf₀.₅Zr₀.₅O₂ in hafnia's polar orthorhombic form, with Hf and Zr in alternate (001) planes", "formula": "HfZrO4", "defect": "Sr on a site of Hf next to Y on a site of Hf", "symbol": "Sr_Hf–Y_Hf", "charge": 0, "spin_S": "1/2", "method": "Every coupling is calculated by DFT, and not measured, in the plane-wave PAW program VASP 6.6.1 (a patched build), with the tensors as in Szász, Hornos, Marsman and Gali (Phys. Rev. B 88, 075202). Each is under its method's name: the screened hybrid HSE06; DD-PBE0, an unscreened hybrid with a share of 1/ε∞ = 0.205 of exact exchange (with ε∞ from r²SCAN in our DFT code); the meta-GGA r²SCAN; or the GGA PBEsol. With less exact exchange a trapped carrier tends to spread further. The cell has 144 sites, on r²SCAN's lattice from our DFT code, with the Γ point alone, a cutoff of 400 eV and the PAW files Hf_sv, O, Sr_sv_GW, Y_sv and Zr_sv_GW. The starting structure and the spin came from an earlier search over sites, shapes and spins, in r²SCAN and HSE06 in our DFT code. HSE06 relaxed it at that spin, aiming at forces under 0.05 eV/Å. Each method was then made self-consistent at that one structure and spin, from HSE06's orbitals. The contact term includes VASP's perturbative term for the core's polarisation at O, which VASP finds with a GGA's potential in every method. It leaves out the frozen core's polarisation at Hf, Sr, Y and Zr. No quadrupole coupling is given for Hf, as the field gradient there depends too much on the PAW file or on spin–orbit coupling. The calculation is scalar-relativistic, with no spin–orbit coupling, and so has no g shift and no orbital term. It has no vibrations either. Nuclear spins, moments and abundances are from EasySpin's table, after Stone (IAEA INDC(NDS)-0658 and 0650).", "lab_check": "For nuclei other than transition-metal guests' own, the method passed its check against 73 measured couplings of 45 centres: HSE06's median error in a coupling's size was 7%, with 65 within 30%. DD-PBE0's was 7%, r²SCAN's 10% and PBEsol's 19%. HSE06's median error in 16 measured quadrupole couplings' sizes was 8%, and 58 of 71 centres had the point group of their source's model. Signs weren't checked, and many of the measured values were read from abstracts or from others' tables. Another 8 measured centres have no finished calculation.", "known_error": "In tests in HSE06 on a few centres, the largest coupling of the atom with the most spin changed by up to 7% in a cell twice as large (5 centres, in SiC, AlN, Si₃N₄ and HfO₂), by up to 3% with a higher cutoff and finer grids (9 centres), and by under 1% when relaxed further (10). In the first two of those tests, weaker couplings changed by up to 11% and 6%. All of those were at the Γ point. For five more centres in smaller cells of InGaZnO₄, In₂O₃ and ZnO, three of them at a mean-value point, the higher cutoff and finer grids changed none by over 4%. In narrower gaps the spin reaches further, and the errors are larger: for Se⁺ in Si, in PBEsol, 512 sites on a mesh changed the nearest Si's coupling by about 20%, and a weaker one by over a factor of two. Each PAW file was tested on a few small radicals or free ions, against all-electron X2C in PySCF in the same functional, with the coupling's operator by our own code. Each isotope below has VASP's error in a for the worst test with s-like spin, and for the worst with pure p or d spin, whose a comes from polarisation alone, where there was such a test. Those errors are percentages of the all-electron HSE06 value, and a positive one lies on the side away from zero. With p or d spin, much of r²SCAN's and PBEsol's difference from HSE06 in a is this error in the core's treatment, so b and the atoms' spins compare the functionals more fairly. The field gradients weren't tested in that way. Quadrupole couplings of B, Zn, Ga, Ge and In may be somewhat off. Searching 61 defects again, with three times the random moves, found a lower state at 7 of their 183 stable charges (4%).", "definitions": "Couplings are for H = S·A·I, with the state's whole spin S, and include the sign of the isotope's magnetic moment. The isotropic part a is the contact term. The axial part b is half of the dipolar principal value of largest size, so an axial tensor has a + 2b along its axis and a − b across it. At g = 2, 28.0 MHz splits a line by 1 mT. Vzz is the electric field gradient's principal value of largest size, and η is |Vxx − Vyy|/|Vzz|. In the methods other than HSE06, b and Vzz are from the principal values whose axes lie nearest to HSE06's. An atom's spin is the net spin, in electrons, of all the space that is nearer to it than to any other atom, so a vacancy's is shared among its neighbours. The parts by angular momentum are those within its PAW sphere, which misses much of a diffuse orbital and can take in some of a neighbour's. Places are in Å from the defect's middle. They and the axes are in the Cartesian frame of the primitive cell below. A small v is a vacancy.", "notes": ["The search met a lower state, at this charge or another, in which the host had rearranged further or another defect had formed. That state wasn't taken as a start.", "A small a of Zr is rough, and wasn't used in finding the point group. The couplings were calculated with VASP's fine grid doubled. "], "structure_in_HSE06": {"in_words": "One Sr lies on a 7-fold site of Hf, with 8 O at 2.34 to 2.86 Å. One Y lies 0.45 Å from a 7-fold site of Hf, with 8 O at 2.11 to 2.53 Å. Those two atoms are 3.69 Å apart. Of the host's other atoms, these have drawn together: O–O from 2.54 to 1.47 Å.", "atoms_as_element_x_y_z_spin": ["Sr 1.41 -1.18 -0.14 0.00", "Y -1.41 1.18 0.14 0.00", "O -2.62 2.47 1.29 0.00", "O -1.95 -0.55 -0.93 0.00", "O 0.58 1.07 -0.89 0.00", "O -0.26 0.14 1.77 0.05", "O 0.05 -2.49 1.24 0.00", "O -2.73 2.38 -1.37 0.00", "O 3.37 -0.20 -1.03 0.00", "O 0.14 2.41 -1.27 0.00", "O -0.14 -2.51 -1.48 0.00", "O 2.35 -0.16 1.88 0.69", "O 0.12 2.77 1.24 0.00", "O 2.74 -2.84 -1.44 0.00", "O -2.98 -0.22 1.54 0.00", "O 2.83 -2.75 1.24 0.00", "O 4.60 0.29 1.66 0.25"]}, "spin_on_all_atoms_by_element": {"HSE06": {"Hf": -0.01, "O": 1.04, "Sr": 0.0, "Y": 0.0, "Zr": -0.03}, "DD-PBE0": {"Hf": -0.01, "O": 1.04, "Sr": 0.0, "Y": 0.0, "Zr": -0.03}, "r²SCAN": {"Hf": -0.01, "O": 1.04, "Sr": 0.0, "Y": 0.0, "Zr": -0.03}, "PBEsol": {"Hf": -0.01, "O": 1.03, "Sr": 0.0, "Y": 0.0, "Zr": -0.02}}, "isotopes": {"⁸⁷Sr": {"I": "9/2", "γ/2π_MHz/T": -1.851, "Q_barn": 0.305, "natural_abundance_percent": 7.0, "tests_on_radicals": {"with s-like spin": {"all_electron_a_in_HSE06_MHz": -405, "VASP's_error_percent": {"HSE06": -2, "r²SCAN": 24, "PBEsol": -1}}, "VASP's_error_in_b_in_HSE06_percent": 8}}, "⁸⁹Y": {"I": "1/2", "γ/2π_MHz/T": -2.095, "natural_abundance_percent": 100.0, "tests_on_radicals": {"with pure d spin": "none", "with s-like spin": {"all_electron_a_in_HSE06_MHz": -782, "VASP's_error_percent": {"HSE06": 3, "r²SCAN": 4, "PBEsol": 3}}, "VASP's_error_in_b_in_HSE06_percent": 8}}, "¹⁷O": {"I": "5/2", "γ/2π_MHz/T": -5.774, "Q_barn": -0.0256, "natural_abundance_percent": 0.038, "tests_on_radicals": {"with s-like spin": {"all_electron_a_in_HSE06_MHz": -275, "VASP's_error_percent": {"HSE06": 3, "r²SCAN": 15, "PBEsol": 6}}, "with pure p spin": {"all_electron_a_in_HSE06_MHz": -58.8, "VASP's_error_percent": {"HSE06": 5, "r²SCAN": 69, "PBEsol": 19}}, "VASP's_error_in_b_in_HSE06_percent": 2}}, "⁹¹Zr": {"I": "5/2", "γ/2π_MHz/T": -3.975, "Q_barn": -0.176, "natural_abundance_percent": 11.22, "tests_on_radicals": {"with pure d spin": {"all_electron_a_in_HSE06_MHz": 241, "VASP's_error_percent": {"HSE06": 16, "r²SCAN": 58}}, "with s-like spin": {"all_electron_a_in_HSE06_MHz": -255, "VASP's_error_percent": {"HSE06": -12, "r²SCAN": -9, "PBEsol": -10}}, "VASP's_error_in_b_in_HSE06_percent": 0}}, "¹⁷⁷Hf": {"I": "7/2", "γ/2π_MHz/T": 1.728, "Q_barn": 3.37, "natural_abundance_percent": 18.6, "tests_on_radicals": {"with pure d spin": "none", "with s-like spin": {"all_electron_a_in_HSE06_MHz": 511, "VASP's_error_percent": {"HSE06": 10, "r²SCAN": 10, "PBEsol": 12}}, "VASP's_error_in_b_in_HSE06_percent": -7}}}, "about_the_shells": "No symmetry was imposed on the runs. The approximate point group has those of the crystal's operations that keep the nearby atoms within 0.07 Å (0.2 Å in a flexible network, if its bonds match), and the main spins and their couplings within 15%, in HSE06 or on a mesh if one was run. Spins and tensors are averaged over it, since the supercell and its k-point often have less symmetry than the defect. Where they split like nuclei by more than that, the group found is too low. A shell is the nuclei of one element that lie about as far from the defect's middle and whose principal values match within about 5% of the largest, by symmetry or by chance. Its values are their mean, and its place, neighbours and axis are those of one of them. Only the defect's own atoms, those with the most spin and the most strongly coupled are given, and none that lies nearly as close to the defect's image in the next cell. The values are for one frozen structure, whose spin can be gathered on fewer atoms than ESR finds. A real centre that hops or tunnels between like distortions shows their average, and one on another of the host's sites may differ.", "approximate_point_group": "C1", "shells": [{"nucleus": "⁸⁷Sr", "count": 1, "role": "the defect's own", "place_Å": "1.41 -1.18 -0.14", "from_the_nearest_atom_with_the_most_spin_Å": 2.45, "neighbours": "8 O at 2.34 to 2.86 Å", "spin_on_each_atom": {"HSE06": 0.0, "DD-PBE0": 0.0, "r²SCAN": 0.0, "PBEsol": 0.0}, "spin_in_its_sphere_in_HSE06": {"s": -0.001, "p": 0.001, "d": -0.001}, "isotropic_a_MHz": {"HSE06": 0.61, "DD-PBE0": 0.56, "r²SCAN": 0.9, "PBEsol": 0.56}, "axial_b_MHz": {"HSE06": -0.65, "DD-PBE0": -0.64, "r²SCAN": -0.63, "PBEsol": -0.59}, "principal_values_in_HSE06_MHz": [1.28, 1.23, -0.69], "axis_of_b_in_HSE06": "0.25 0.27 0.93", "quadrupole_coupling_eQVzz/h_MHz": {"HSE06": -85.3, "DD-PBE0": -85.0, "r²SCAN": -85.9, "PBEsol": -81.5}, "η_in_HSE06": 0.77}, {"nucleus": "⁸⁹Y", "count": 1, "role": "the defect's own", "place_Å": "-1.41 1.18 0.14", "from_the_nearest_atom_with_the_most_spin_Å": 4.35, "neighbours": "8 O at 2.11 to 2.53 Å", "spin_on_each_atom": {"HSE06": 0.001, "DD-PBE0": 0.001, "r²SCAN": 0.001, "PBEsol": 0.001}, "spin_in_its_sphere_in_HSE06": {"p": 0.001}, "isotropic_a_MHz": {"HSE06": -0.43, "DD-PBE0": -0.42, "r²SCAN": -0.34, "PBEsol": 0.13}, "axial_b_MHz": {"HSE06": -0.3, "DD-PBE0": -0.32, "r²SCAN": -0.42, "PBEsol": -0.55}, "principal_values_in_HSE06_MHz": [-1.02, -0.14, -0.12], "axis_of_b_in_HSE06": "0.50 -0.14 0.85"}, {"nucleus": "¹⁷O", "count": 1, "role": "the one with the most spin in HSE06", "place_Å": "2.35 -0.16 1.88", "neighbours": "2 Zr at 2.11 to 2.13 Å, 1 O at 2.30 Å and 1 Sr at 2.45 Å", "spin_on_each_atom": {"HSE06": 0.691, "DD-PBE0": 0.667, "r²SCAN": 0.62, "PBEsol": 0.526}, "spin_in_its_sphere_in_HSE06": {"s": 0.011, "p": 0.573}, "isotropic_a_MHz": {"HSE06": -51.7, "DD-PBE0": -46.9, "r²SCAN": -84.7, "PBEsol": -29.6}, "core's_part_of_a_in_HSE06_MHz": 91.7, "axial_b_MHz": {"HSE06": -107, "DD-PBE0": -103, "r²SCAN": -96.8, "PBEsol": -79.8}, "principal_values_in_HSE06_MHz": [-265, 55.8, 54.4], "axis_of_b_in_HSE06": "0.85 0.51 -0.14", "quadrupole_coupling_eQVzz/h_MHz": {"HSE06": -11.8, "DD-PBE0": -11.3, "r²SCAN": -10.4, "PBEsol": -8.28}, "η_in_HSE06": 0.19}, {"nucleus": "¹⁷O", "count": 1, "place_Å": "4.60 0.29 1.66", "from_the_nearest_atom_with_the_most_spin_Å": 2.3, "neighbours": "2 Zr at 2.07 to 2.26 Å, 1 Hf at 2.15 Å and 1 O at 2.30 Å", "spin_on_each_atom": {"HSE06": 0.253, "DD-PBE0": 0.264, "r²SCAN": 0.274, "PBEsol": 0.286}, "spin_in_its_sphere_in_HSE06": {"s": 0.007, "p": 0.221}, "isotropic_a_MHz": {"HSE06": -44.7, "DD-PBE0": -41.7, "r²SCAN": -54.4, "PBEsol": -28.4}, "core's_part_of_a_in_HSE06_MHz": 36.0, "axial_b_MHz": {"HSE06": -42.0, "DD-PBE0": -43.5, "r²SCAN": -44.8, "PBEsol": -44.5}, "principal_values_in_HSE06_MHz": [-129, -3.14, -2.28], "axis_of_b_in_HSE06": "0.98 -0.09 -0.17", "quadrupole_coupling_eQVzz/h_MHz": {"HSE06": -3.71, "DD-PBE0": -3.88, "r²SCAN": -3.88, "PBEsol": -3.98}, "η_in_HSE06": 0.56}, {"nucleus": "¹⁷O", "count": 1, "place_Å": "-0.26 0.14 1.77", "from_the_nearest_atom_with_the_most_spin_Å": 2.63, "neighbours": "2 Zr at 2.07 to 2.08 Å, 1 Y at 2.25 Å and 1 Sr at 2.86 Å", "spin_on_each_atom": {"HSE06": 0.05, "DD-PBE0": 0.054, "r²SCAN": 0.065, "PBEsol": 0.078}, "spin_in_its_sphere_in_HSE06": {"s": 0.002, "p": 0.045}, "isotropic_a_MHz": {"HSE06": -11.0, "DD-PBE0": -10.6, "r²SCAN": -14.5, "PBEsol": -9.18}, "core's_part_of_a_in_HSE06_MHz": 7.39, "axial_b_MHz": {"HSE06": -8.86, "DD-PBE0": -9.29, "r²SCAN": -10.9, "PBEsol": -12.2}, "principal_values_in_HSE06_MHz": [-28.8, -2.3, -2.08], "axis_of_b_in_HSE06": "0.92 -0.40 -0.01", "quadrupole_coupling_eQVzz/h_MHz": {"HSE06": 0.99, "DD-PBE0": 1.01, "r²SCAN": 1.11, "PBEsol": 1.18}, "η_in_HSE06": 0.55}, {"nucleus": "⁹¹Zr", "count": 1, "place_Å": "3.90 -1.48 2.49", "from_the_nearest_atom_with_the_most_spin_Å": 2.13, "neighbours": "7 O at 2.06 to 2.23 Å", "spin_on_each_atom": {"HSE06": -0.022, "DD-PBE0": -0.021, "r²SCAN": -0.02, "PBEsol": -0.015}, "spin_in_its_sphere_in_HSE06": {"s": -0.002, "p": -0.001, "d": -0.017}, "isotropic_a_MHz": {"HSE06": 13.5, "DD-PBE0": 11.4, "r²SCAN": 11.4, "PBEsol": 9.81}, "axial_b_MHz": {"HSE06": -0.49, "DD-PBE0": -0.45, "r²SCAN": -0.4, "PBEsol": -0.27}, "principal_values_in_HSE06_MHz": [14.2, 13.7, 12.5], "axis_of_b_in_HSE06": "0.14 0.54 0.83", "quadrupole_coupling_eQVzz/h_MHz": {"HSE06": 29.6, "DD-PBE0": 29.9, "r²SCAN": 30.7, "PBEsol": 31.4}, "η_in_HSE06": 0.36}, {"nucleus": "⁹¹Zr", "count": 1, "place_Å": "1.17 1.47 2.50", "from_the_nearest_atom_with_the_most_spin_Å": 2.11, "neighbours": "7 O at 2.08 to 2.30 Å", "spin_on_each_atom": {"HSE06": -0.012, "DD-PBE0": -0.012, "r²SCAN": -0.013, "PBEsol": -0.01}, "spin_in_its_sphere_in_HSE06": {"s": -0.002, "p": -0.001, "d": -0.01}, "isotropic_a_MHz": {"HSE06": 11.7, "DD-PBE0": 10.7, "r²SCAN": 10.8, "PBEsol": 8.95}, "axial_b_MHz": {"HSE06": 0.42, "DD-PBE0": 0.37, "r²SCAN": 0.34, "PBEsol": 0.21}, "principal_values_in_HSE06_MHz": [12.5, 11.3, 11.2], "axis_of_b_in_HSE06": "0.75 -0.60 -0.25", "quadrupole_coupling_eQVzz/h_MHz": {"HSE06": -32.5, "DD-PBE0": -32.6, "r²SCAN": -32.3, "PBEsol": -33.2}, "η_in_HSE06": 0.45}, {"nucleus": "¹⁷⁷Hf", "count": 1, "place_Å": "4.20 1.35 -0.16", "from_the_nearest_atom_with_the_most_spin_Å": 3.14, "neighbours": "7 O at 1.96 to 2.25 Å", "spin_on_each_atom": {"HSE06": -0.005, "DD-PBE0": -0.004, "r²SCAN": -0.004, "PBEsol": -0.004}, "spin_in_its_sphere_in_HSE06": {"d": -0.004}, "isotropic_a_MHz": {"HSE06": -5.47, "DD-PBE0": -5.32, "r²SCAN": -5.74, "PBEsol": -5.2}, "axial_b_MHz": {"HSE06": -0.14, "DD-PBE0": -0.14, "r²SCAN": -0.16, "PBEsol": -0.15}, "principal_values_in_HSE06_MHz": [-5.75, -5.37, -5.3], "axis_of_b_in_HSE06": "-0.58 0.64 -0.51"}], "agreement_between_methods": {"about": "Each is against HSE06. The overlap is 1 − Σ|s − s′|/Σ(|s| + |s′|) over all atoms, and is 1 where their spins are the same. The counts and the mean are over the shells above that have a principal value of 5 MHz or more in HSE06, and the mean is of the changes' sizes, in the principal value whose axis lies nearest to that of HSE06's largest. DD-PBE0 has nearly HSE06's share of exact exchange in this host, so their agreement is little test.", "DD-PBE0": {"overlap_of_the_atoms'_spins": 0.98, "shells_with_the_same_sign_of_a": "6 of 6", "same_strongest_shell": true, "mean_change_in_the_largest_principal_value_percent": 5}, "r²SCAN": {"overlap_of_the_atoms'_spins": 0.93, "shells_with_the_same_sign_of_a": "6 of 6", "same_strongest_shell": true, "mean_change_in_the_largest_principal_value_percent": 12}, "PBEsol": {"overlap_of_the_atoms'_spins": 0.85, "shells_with_the_same_sign_of_a": "6 of 6", "same_strongest_shell": true, "mean_change_in_the_largest_principal_value_percent": 19}}, "host_crystal": {"space_group": "Pc", "primitive_cell_Å": ["0.0000 5.0511 0.0000", "-0.0077 0.0000 5.0781", "5.2654 0.0000 -0.0080"], "supercell_matrix": [[-2, 1, -1], [1, -2, -1], [-1, -2, 1]], "nearest_image_Å": 12.5}, "run_times": ["a rough start in PBEsol or PBEsol+U, an HSE06 relaxation, and the couplings in HSE06 and then in the three other methods, in VASP (144 atoms): 13,023 s on 16 vCPUs (AMD EPYC)."]}